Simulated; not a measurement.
{"formula": "Sc2Ru5GeSi2", "space_group": "P4/mbm", "property": "Mössbauer parameters", "of": {"nucleus": "99Ru"}, "method": {"name": "r²SCAN", "program": "dft", "known_error": "In our tests its isomer shifts missed 11 measured ones by 0.06 mm/s on average, of a range of 1.9."}, "notes": ["The parameters are for atoms at rest. Velocities are for the γ ray of 89.4 keV. The coupling is eQVzz, for the excited level's tabulated quadrupole moment Q of +231 mb (Stone, IAEA, INDC(NDS)-0833, 2021). A site's number counts its element's sites in the structure's order.", "The isomer shift is against Ru metal, from the density at the nucleus by a straight line that is fitted to the measured shifts of 11 sites. Four of those are complex ions, which we calculated in salts of our own choice. We haven't compared this nucleus's calculated couplings with measured ones."], "structure": {"cell": {"a": 9.708, "c": 3.129}, "sites": [["Sc", "4g", 0.1717, 0.6717, 0], ["Ru", "2c", 0, 0.5, 0.5], ["Ru", "8j", 0.0689, 0.2025, 0.5], ["Ge", "2a", 0, 0, 0], ["Si", "4g", 0.3708, 0.8708, 0]], "relaxed_in": "r²SCAN", "starting_structure": "a calculated one from the Alexandria database"}, "values": {"sites": {"Ru1": {"isomer_shift_mm_per_s": -0.26, "quadrupole_coupling_mm_per_s": 0.43, "Vzz_1e21_V_per_m2": 5.54, "asymmetry": 0.17, "Vzz_axis": "along c"}, "Ru2": {"isomer_shift_mm_per_s": -0.45, "quadrupole_coupling_mm_per_s": -0.35, "Vzz_1e21_V_per_m2": -4.55, "asymmetry": 0.33, "Vzz_axis": "at right angles to c"}}, "mean_isomer_shift_mm_per_s": -0.41}, "ground_state": {"method": "r²SCAN", "program": "dft", "energy_above_hull_meV_per_atom": 13, "magnetic_order": "none"}, "notes_on_the_results": {"notes": ["By Löwdin's projections, Ru1's d orbitals hold 7.60 electrons, and dxy + dx²−y² − (dxz + dyz)/2 − dz² is +0.16, with z along the axis of Vzz; Ru2's d orbitals hold 7.56 electrons, and dxy + dx²−y² − (dxz + dyz)/2 − dz² is −0.22, with z along the axis of Vzz. These counts move charge from anions to cations, so they compare only between sites with like neighbours, and to about 0.03 electron. A positive imbalance makes Vzz more positive, but uneven p orbitals, which aren't counted, often outweigh it."]}, "run_times": {"this_property": ["r²SCAN single point with electric field gradients, 2 runs (20 atoms): 13 s (288 k-points) and 22 s (640 k-points) on 16 vCPUs (AMD EPYC).", "r²SCAN single point (20 atoms, 288 k-points): 20 s on 16 vCPUs (AMD EPYC).", "Together these used 15 vCPU-minutes."]}}